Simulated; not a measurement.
{"formula": "Rh2In3", "space_group": "P-3m1", "property": "relaxed structure and formation energy", "method": {"name": "r²SCAN", "program": "dft", "known_error": "On alloys and other crystals with few anions or none in our tests, it missed measured formation enthalpies by 0.05 eV per atom and volumes by 1.5% on average. Its competing phases and elements may have used one too. Put on one zero, their energies agreed within 0.13 meV per atom in nine of ten, but about one magnetic run in fifty ended in another state."}, "notes": ["A learned potential took the relaxation's first steps, and DFT finished it. No distortion of lower symmetry was looked for, except any that an order of spins or orbitals brings, so the crystal may be unstable against one.", "The hull is built from a list of measured and predicted phases of these elements, in the same method. Most of those were relaxed by a learned potential and then loosely by DFT, which in a few left the potential's cell as it was.", "In our tests the cohesive energies of 22 transition metals missed by 0.4 eV per atom on average, and a compound carries its elements' errors in proportion.", "The states at the Fermi level are averaged over about 0.1 eV.", "A label such as In1 counts that element's sites, in the structure's order.", "The formation energy is relative to fcc Rh and tetragonal In.", "Our list of phases has no other structure of this formula, so none was compared."], "values": {"formation_energy_eV_per_atom": -0.461, "energy_above_hull_meV_per_atom": 19, "cohesive_energy_eV_per_atom": 4.08, "band_gap_eV": 0.0, "states_at_fermi_level_per_eV_per_atom": 0.64, "unenhanced_sommerfeld_coefficient_mJ_per_K2_per_mol_of_atoms": 1.5, "density_g_per_cm3": 9.54, "volume_Å3_per_atom": 19.16, "magnetic_order": "none", "dimensions_of_bonding": 3, "is_polar": false, "nearest_neighbours_Å": {"Rh–In": 2.72}, "neighbours": {"Rh": "8 In at 2.72 to 2.82 Å and 3 Rh at 3.07 Å", "In1": "6 Rh at 2.72 Å and 6 In at 3.24 Å", "In2": "5 Rh (1 at 2.73, 1 at 2.77 and 3 at 2.82 Å) and 6 In (3 at 3.05 and 3 at 3.24 Å)"}, "lowest_mixture_of_other_formulas": [{"formula": "Rh5In6", "space_group": "P-3m1", "share_of_atoms": 0.733, "formation_energy_eV_per_atom": -0.512, "structure_is_from": "our own calculations"}, {"formula": "RhIn3", "space_group": "P4_2/mnm", "share_of_atoms": 0.267, "formation_energy_eV_per_atom": -0.392, "structure_is_from": "the Materials Project"}], "energy_above_that_mixture_meV_per_atom": 19}, "structure": {"cell": {"a": 4.487, "c": 5.496}, "sites": [["Rh", "2d", "1/3", "2/3", 0.1499], ["In", "1a", 0, 0, 0], ["In", "2d", "1/3", "2/3", 0.6465]], "relaxed_in": "r²SCAN", "before_relaxation": {"source": "a calculated one from the Alexandria database", "space_group": "P-3m1", "cell": {"a": 4.526, "c": 5.555}, "sites": [["Rh", "2d", "1/3", "2/3", 0.1505], ["In", "1a", 0, 0, 0], ["In", "2d", "1/3", "2/3", 0.6463]]}}, "notes_on_the_results": {"notes": ["The relaxed crystal is itself among the listed phases, one from Alexandria.", "No lower state came from starting with parallel or opposed spins."]}, "run_times": {"relaxation_and_ground_state": ["The learned potential PET-MAD, first guess at the structure, which DFT may not use (5 atoms): 10 s on 4 vCPUs (Intel Xeon).", "r²SCAN single point, 11 runs: from 5 s (5 atoms, 486 k-points, light settings) to 10 s (5 atoms, 448 k-points, spin-polarised, light settings) on 4 vCPUs (AMD EPYC), summing to 80 s.", "r²SCAN single point, 2 runs (10 atoms, spin-polarised, light settings): 11 s (224 k-points) and 11 s (256 k-points) on 16 vCPUs (AMD EPYC).", "r²SCAN relaxation (5 atoms, 448 k-points, 5 steps): 10 s on 4 vCPUs (AMD EPYC).", "r²SCAN single point with band energies (5 atoms, 525 k-points, bands at 231 k-points): 13 s on 4 vCPUs (AMD EPYC).", "Together these used 13 vCPU-minutes."]}}